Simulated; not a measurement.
{"formula": "CaTaO2N", "space_group": "Pmc2_1", "property": "orbital make-up of the electronic states", "method": {"name": "r²SCAN, with Löwdin's projections of the states", "program": "our DFT code", "known_error": "In our tests on 61 crystals, our DFT code and VASP agreed within 0.05 eV on a centre and 1 point on a share nine times in ten, but another choice of orbitals often changes a share by 10 to 60% of itself, and typically moves a centre by 0.1 eV, or by 0.3 for an early metal's d and 0.7 for a metal's p."}, "notes": ["Our DFT code projects the states on free atoms' orbitals, made orthogonal by Löwdin's method, and our own script averages over energy, so counts and shares are approximate.", "A shell's centre is the mean energy of the middle 80% of its filled states, over all its element's atoms, and its marks are the means around their 10% and 90% points. Its count includes its share of the bonds, so a formally empty shell has one too.", "What a shell has below the lowest energy that is counted, as in the 2s bands of N, O and F, is left out, so its count can be short.", "Energies are from the valence-band top, and states are counted down to −12 eV. A shell may have gaps between its marks, so its centre is a mean and needn't be a level. Weight in a distant band can pull a mark far out, and the centre too.", "The shares of the highest filled and the lowest empty state are means over any states that are degenerate with them. Those within 0.3 eV can differ, since a flatter band nearby can outweigh that state.", "The rest of the states lies in shells that aren't named, such as most elements' outer s, or in no orbital, as between the atoms. Most metals' empty p shells aren't projected on, so their neighbours' counts and shares take in part of that weight.", "The empty d shell of Ca is projected on for the shares, and not for the counts.", "The d shell of Ca is wide enough to take in part of the neighbours' states, so its weight in the filled states can be too high.", "These states are calculated without spin–orbit coupling, which would split Ta 5d.", "The remaining notes are on the crystal's structure and ground state.", "The gap in r²SCAN is typically 20 to 30% too narrow, by our tests."], "caution": "The crystal's structure or ground state is in some doubt; see the notes after the results.", "structure": {"cell": {"a": 7.788, "b": 5.559, "c": 5.667}, "sites": [["Ca", "2a", 0, 0.2352, 0], ["Ca", "2b", 0.5, 0.2565, 0.0825], ["Ta", "4c", 0.2543, 0.2645, 0.5469], ["O", "2a", 0, 0.329, 0.5475], ["O", "2b", 0.5, 0.1531, 0.5026], ["O", "4c", 0.2034, 0.0378, 0.2348], ["N", "4c", 0.2953, 0.4643, 0.8154]], "relaxed_in": "r²SCAN", "starting_structure": "a calculated one from the Materials Project"}, "values": {"filled_shells": {"Ta 5d": {"electrons_per_atom": 2.5, "centre_eV": -4.13, "lower_mark_eV": -5.7, "upper_mark_eV": -1.7}, "O 2p": {"electrons_per_atom": 5.1, "centre_eV": -3.56, "lower_mark_eV": -5.6, "upper_mark_eV": -1.5}, "N 2p": {"electrons_per_atom": 4.3, "centre_eV": -2.18, "lower_mark_eV": -4.6, "upper_mark_eV": -0.7}}, "shares_within_0.3_eV_of_the_valence_band_top_percent": {"N 2p": 78, "O 2p": 9, "Ta 5d": 5, "Ca 3d": 5, "the rest": 2}, "shares_within_0.3_eV_of_the_conduction_band_bottom_percent": {"Ta 5d": 87, "O 2p": 6, "Ca 3d": 4, "N 2p": 2, "the rest": 1}, "shares_of_the_highest_filled_state_percent": {"N 2p": 80, "O 2p": 8, "Ta 5d": 7, "Ca 3d": 3, "the rest": 2}, "shares_of_the_lowest_empty_state_percent": {"Ta 5d": 87, "O 2p": 6, "Ca 3d": 3, "N 2p": 3, "the rest": 1}}, "ground_state": {"method": "r²SCAN", "program": "our DFT code", "energy_above_hull_meV_per_atom": 1, "magnetic_order": "none"}, "notes_on_the_results": {"notes": ["The remaining notes are on the crystal's structure and ground state.", "Learned potentials relaxed some other structures of this formula and put them higher, and DFT didn't calculate them, so one may still be lower."]}, "run_times": {"this_property": ["Our DFT code, r²SCAN single point with density of states, 2 runs (20 atoms, 100 k-points, 700-point k-mesh for the density of states): 45 to 48 s each on 16 vCPUs (AMD EPYC).", "Of these, the runs added for the analysis of the shells (methods run: r²SCAN) used 13 vCPU-minutes.", "Of these, the runs added for the analysis of the band edges (methods run: r²SCAN) used 12 vCPU-minutes.", "A calculation may also rest on runs that weren't added for it."]}}